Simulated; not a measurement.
{"formula": "SrPdPtGe2", "space_group": "P4/nmm", "property": "electric field gradients and quadrupole couplings", "method": {"name": "r²SCAN", "program": "our DFT code", "known_error": "These runs use's own PAW data, which differ from the ground state's."}, "notes": ["The gradients are for atoms at rest. Vzz is the tensor's principal value of largest size. A coupling is the size of eQVzz/h, for the isotope's tabulated quadrupole moment Q (Stone, IAEA, INDC(NDS)-0833, 2021). A site's number counts its element's sites in the structure's order.", "Spin–orbit coupling is left out, which can move the gradients at and beside Pt. In our tests it moved some heavy elements' by next to nothing, and Bi's in Bi₂Se₃ by over half.", "We haven't compared a gradient at Pt with measurement, so the known error doesn't cover it."], "caution": "Some of these results are doubtful; see the notes after them.", "structure": {"origin_choice": 2, "cell": {"a": 4.448, "c": 9.952}, "sites": [["Sr", "2c", 0.25, 0.25, 0.2531], ["Pd", "2a", 0.75, 0.25, 0], ["Pt", "2c", 0.25, 0.25, 0.6227], ["Ge", "2b", 0.75, 0.25, 0.5], ["Ge", "2c", 0.25, 0.25, 0.8763]], "relaxed_in": "r²SCAN", "starting_structure": "a guess, made by putting other elements into another crystal's structure, and relaxing or resizing it with learned potentials"}, "values": {"sites": {"Sr": {"Vzz_1e21_V_per_m2": 1.46, "asymmetry": 0.0, "isotope": "87Sr", "quadrupole_coupling_size_MHz": 10.8, "highest_NQR_line_MHz": 1.8}, "Pd": {"Vzz_1e21_V_per_m2": 5.88, "asymmetry": 0.0, "isotope": "105Pd", "quadrupole_coupling_size_MHz": 93.8, "highest_NQR_line_MHz": 28.1}, "Pt": {"Vzz_1e21_V_per_m2": -1.65, "asymmetry": 0.0, "Vzz_axis": "along c (towards a neighbouring Ge)"}, "Ge1": {"Vzz_1e21_V_per_m2": -7.45, "asymmetry": 0.0, "isotope": "73Ge", "quadrupole_coupling_size_MHz": 35.3, "highest_NQR_line_MHz": 5.89}, "Ge2": {"Vzz_1e21_V_per_m2": -0.9, "asymmetry": 0.0, "isotope": "73Ge", "quadrupole_coupling_size_MHz": 4.28, "highest_NQR_line_MHz": 0.713}}}, "ground_state": {"method": "r²SCAN", "program": "our DFT code", "energy_above_hull_meV_per_atom": 0, "magnetic_order": "none"}, "notes_on_the_results": {"notes": ["By Löwdin's projections in our DFT code, Pt's d orbitals hold 8.95 electrons, and dxy + dx²−y² − (dxz + dyz)/2 − dz² is −0.08, with z along the axis of Vzz. These counts move charge from anions to cations, so they compare only between sites with like neighbours, and to about 0.03 electron. A positive imbalance makes Vzz more positive, but uneven p orbitals, which aren't counted, often outweigh it.", "The gradient at Pd and Pt is what is left of large parts that cancel. In our repeats of gradients over 0.3 × 10²¹ V/m² that passed our other checks, our DFT code's and VASP's sizes differed by over a quarter at 3 of 36 sites of Pd.", "At Sr, Pd, Ge1 and Ge2, a coarser mesh of k-points may change the gradient by up to a quarter, or by 0.04 × 10²¹ V/m² where it is small."]}, "run_times": {"this_property": ["Our DFT code, r²SCAN single point with electric field gradients (10 atoms, 1,944 k-points): 1.7 min on 4 vCPUs (Intel Xeon).", "Our DFT code, r²SCAN single point with electric field gradients on a coarser k-mesh as a check (10 atoms, 968 k-points): 62 s on 4 vCPUs (Intel Xeon).", "Our DFT code, r²SCAN single point (10 atoms, 432 k-points): 31 s on 4 vCPUs (AMD EPYC).", "Together these used 13 vCPU-minutes."]}}